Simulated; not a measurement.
{"formula": "V4C3", "space_group": "R-3m", "property": "relaxed structure and formation energy", "method": {"name": "r²SCAN", "program": "dft", "known_error": "On alloys and other crystals with few anions or none in our tests, it missed measured formation enthalpies by 0.05 eV per atom and volumes by 1.5% on average. Its competing phases and elements may have used any of our builds. Put on one zero, their energies agreed within 0.13 meV per atom in nine of ten, but about one magnetic run in fifty ended in another state."}, "notes": ["A learned potential took the relaxation's first steps, and DFT finished it. No distortion of lower symmetry was looked for, except any that an order of spins or orbitals brings, so the crystal may be unstable against one.", "The hull is built from a list of measured and predicted phases of these elements, in the same method. Most of those were relaxed by a learned potential and then loosely by DFT, which in a few left the potential's cell as it was.", "In our tests the cohesive energies of 22 transition metals missed by 0.4 eV per atom on average, and a compound carries its elements' errors in proportion.", "The states at the Fermi level are averaged over about 0.1 eV.", "A label such as V1 counts that element's sites, in the structure's order.", "The formation energy is relative to bcc V and graphite.", "The relaxed crystal is itself among the listed phases, one from the Materials Project."], "values": {"formation_energy_eV_per_atom": -0.547, "energy_above_hull_meV_per_atom": 95, "cohesive_energy_eV_per_atom": 6.48, "band_gap_eV": 0.0, "states_at_fermi_level_per_eV_per_atom": 0.58, "unenhanced_sommerfeld_coefficient_mJ_per_K2_per_mol_of_atoms": 1.37, "density_g_per_cm3": 5.81, "volume_Å3_per_atom": 9.78, "magnetic_order": "none", "dimensions_of_bonding": 3, "is_polar": false, "nearest_neighbours_Å": {"V–C": 1.98}, "neighbours": {"V1": "3 C at 1.98 Å and 12 V (3 at 2.82, 3 at 2.88 and 6 at 2.91 Å)", "V2": "6 C at 2.08 Å and 12 V (3 at 2.82, 6 at 2.91 and 3 at 2.98 Å) [VC₆ octahedron]", "C1": "6 V at 2.08 Å", "C2": "6 V (3 at 1.98 and 3 at 2.08 Å)"}, "lowest_mixture_of_other_formulas": [{"formula": "V6C5", "space_group": "P3_112", "share_of_atoms": 0.786, "formation_energy_eV_per_atom": -0.662, "structure_is_from": "the Materials Project"}, {"formula": "V2C", "space_group": "Pnma", "share_of_atoms": 0.214, "formation_energy_eV_per_atom": -0.572, "structure_is_by_analogy": true}], "energy_above_that_mixture_meV_per_atom": 95}, "structure": {"cell": {"a": 2.91, "c": 28.016}, "sites": [["V", "6c", 0, 0, 0.1249], ["V", "6c", 0, 0, 0.3773], ["C", "3a", 0, 0, 0], ["C", "6c", 0, 0, 0.2458]], "relaxed_in": "r²SCAN", "before_relaxation": {"source": "a calculated one from the Alexandria database", "space_group": "R-3m", "cell": {"a": 2.929, "c": 28.105}, "sites": [["V", "6c", 0, 0, 0.1249], ["V", "6c", 0, 0, 0.3773], ["C", "3a", 0, 0, 0], ["C", "6c", 0, 0, 0.2459]]}}, "notes_on_the_results": {"notes": ["Through its 3 C, V1 shares edges with 3 V, and corners with 9 V (V–C–V 95 to 176°). Through its 6 C, V2 shares edges with 12 V, and corners with 6 V (V–C–V 176 to 180°).", "Another structure of this formula, one from Alexandria in space group Cmmm, lies 31 meV per atom below the crystal. That structure has a formation energy of −0.579 eV per atom and 9.9 Å³ per atom, and is listed with 7 atoms in its primitive cell. On its own mesh of k-points, that structure's gap is zero in r²SCAN.", "The V₂C in the mixture lies 9 meV per atom below a measured form, which is in space group Pbcn (COD 1533881).", "No lower state came from starting with parallel or opposed spins."]}, "run_times": {"relaxation_and_ground_state": ["The learned potential PET-OMat, first guess at the structure, which DFT may not use (7 atoms): 12 s on 4 vCPUs (AMD EPYC).", "r²SCAN single point, 14 runs: from 5 s (7 atoms, 128 k-points, spin-polarised) to 16 s (14 atoms, 289 k-points, spin-polarised, light settings) on 4 vCPUs (AMD EPYC), summing to 2.0 min.", "r²SCAN single point, 3 runs (14 atoms, spin-polarised, light settings): from 7 s (216 k-points) to 13 s (392 k-points) on 16 vCPUs (AMD EPYC), summing to 29 s.", "r²SCAN relaxation (7 atoms, 675 k-points, 7 steps): 13 s on 4 vCPUs (AMD EPYC).", "r²SCAN single point with band energies (7 atoms, 784 k-points, bands at 338 k-points): 13 s on 4 vCPUs (AMD EPYC).", "Together these used 18 vCPU-minutes."]}}